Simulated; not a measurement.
{"material": "monolayer GaSe on IrO₂(110)", "family": "contacts to monolayer semiconductors", "design": {"channel": "GaSe", "contact": "IrO2", "face": null}, "system": "monolayer GaSe on IrO₂(110)", "channel": "GaSe", "contact": "IrO₂", "contact_structure": "rutile", "contact_face": "(110)", "method": "One unstrained sheet on a slab of the contact, relaxed in r²SCAN+rVV10 by our DFT code, with 0.1 eV of Gaussian smearing, from a structure that the learned potential PET-MAD had chosen and relaxed. The free sheet's HSE06 band edges, with spin–orbit shifts from r²SCAN in VASP, are placed by the electrostatic potential at the sheet's innermost atoms. The values are the cells' weighted mean.", "check_against_measurements": {"summary": "Against published spectra of 18 monolayers on clean conductors (such as those of Bruix et al.), hole barriers were 0.20 eV off (root mean square, and 0.64 at worst), and the change from one channel to another 0.13 eV off, while three monolayer transistors' electron barriers (Xing et al. and Liu et al.) were 0.16 to 0.63 eV under the calculated ones. The change from one contact to another is much less sure: in those spectra it was 0.23 eV off, no better than predicting no change (0.20), and in devices, mostly of thicker flakes that were calculated as one sheet, it was 0.34 eV off against 0.42, a gain that rests on one laboratory's series, with only 5 of 14 large calculated changes measured at half their size or more. One more measured contact gave no result, as its relaxation didn't settle. A later comparison, with one spectrum each of MoSSe, WSSe, PtTe₂, phosphorene, arsenene and PbI₂ (such as that of Sakano et al.), was worse: their hole barriers were 0.38 eV off (0.73 for phosphorene), and a change of channel 0.41 eV, against 0.73 for predicting none. Beyond those, only the dichalcogenides of Mo and W, PtSe₂, InSe and GaSe were compared. The other properties, the metallic compounds and most of the other contacts weren't.", "properties": {"electron barrier": {"bar": "missed, with an error of 0.23 eV in a change of contact in spectra, against 0.20 for predicting no change, though it met the bar in devices and, over all the spectra, for a change of channel", "least_change_taken_as_resolved": "0.45 eV"}, "hole barrier": {"bar": "missed, with an error of 0.23 eV in a change of contact in spectra, against 0.20 for predicting no change, though it met the bar in devices and, over all the spectra, for a change of channel", "least_change_taken_as_resolved": "0.45 eV"}}, "failed": {"a barrier's change between two contacts, against spectra": "an error in a change of 0.23 eV, against a bar of 0.40 and 0.20 for predicting no change, though it beat that against devices"}}, "limits": "This is an ideal, clean and static contact to an undoped sheet, unlike a metal that is evaporated straight onto one. The free sheet's edges are moved rigidly, which leaves out the contact's screening of the gap and the mixing of their states. Barriers read from transistors can be far lower. Only pure Fe, Co and Ni have spin, and no charge density wave is looked for, though a contact's free top layer can relax into one. The sheet can shift one thin slab's work function by up to about 0.3 eV.", "definitions": "The electron barrier is the sheet's conduction edge less the Fermi level, and the hole barrier the Fermi level less its valence edge. The spacing is between the two facing planes of atoms. The work of separation parts the two without letting either relax.", "free_sheet": {"structure": "GaSe type", "lattice_A": [3.75, 3.75], "ionisation_energy_eV": 6.312, "electron_affinity_eV": 3.324}, "values": {"electron_barrier_eV": 2.317, "hole_barrier_eV": 0.671, "work_function_of_slab_underside_eV": 6.109, "vacuum_level_change_on_adding_sheet_eV": -0.479, "rigid_work_of_separation_J_per_m2": 0.416, "spacing_between_outer_planes_A": 2.295}, "cells": [{"contact_thickness": "9 planes", "contact_strains": [0.0377, 0.0278], "area_A2": 85.26, "weight": 0.5, "values": {"electron_barrier_eV": 2.299, "hole_barrier_eV": 0.689, "work_function_of_slab_underside_eV": 6.104, "vacuum_level_change_on_adding_sheet_eV": -0.493, "rigid_work_of_separation_J_per_m2": 0.412, "spacing_between_outer_planes_A": 2.298}, "largest_force_eV_per_A": 0.004, "structure_from_learned_potential": {"cell_A": [[-0.0, 6.496, 0.0], [-13.126, -3.248, 0.0], [0.0, 0.0, 29.777]], "symbols": ["Ga", "Ga", "Se", "Se", "Ga", "Ga", "Se", "Se", "Ga", "Ga", "Se", "Se", "Ga", "Ga", "Se", "Se", "Ga", "Ga", "Se", "Se", "Ga", "Ga", "Se", "Se", "Ga", "Ga", "Se", "Se", "O", "O", "O", "O", "O", "O", "O", "O", "O", "O", "O", "O", "Ir", "Ir", "Ir", "Ir", "Ir", "Ir", "Ir", "Ir", "O", "O", "O", "O", "O", "O", "O", "O", "O", "O", "O", "O", "O", "O", "O", "O", "Ir", "Ir", "Ir", "Ir", "Ir", "Ir", "Ir", "Ir", "O", "O", "O", "O", "O", "O", "O", "O", "O", "O", "O", "O", "O", "O", "O", "O", "Ir", "Ir", "Ir", "Ir", "Ir", "Ir", "Ir", "Ir", "O", "O", "O", "O"], "positions_A": [[-18.321, 2.682, 21.562], [-18.339, 2.698, 19.119], [-18.332, 4.849, 22.737], [-18.328, 4.855, 17.969], [-14.604, 2.684, 21.567], [-14.589, 2.698, 19.124], [-14.592, 4.85, 22.744], [-14.594, 4.854, 17.969], [-16.46, 5.947, 21.574], [-16.462, 5.93, 19.126], [-16.462, 8.099, 22.761], [-16.461, 8.101, 17.948], [-10.817, 2.696, 21.596], [-10.827, 2.692, 19.156], [-10.841, 4.855, 22.777], [-10.831, 4.848, 17.975], [-12.708, 5.91, 21.564], [-12.718, 5.931, 19.122], [-12.714, 8.094, 22.718], [-12.697, 8.106, 18.037], [-7.092, 2.663, 21.56], [-7.082, 2.684, 19.117], [-7.082, 4.846, 22.717], [-7.105, 4.858, 18.03], [-8.98, 5.945, 21.596], [-8.974, 5.938, 19.155], [-8.954, 8.102, 22.778], [-8.972, 8.095, 17.973], [-0.007, 0.008, 15.556], [-6.562, 0.007, 15.556], [-0.002, 3.239, 15.554], [-6.566, 3.24, 15.555], [-2.04, 4.872, 14.466], [-8.605, -1.623, 14.479], [-2.04, 1.624, 14.473], [-8.601, 1.625, 14.456], [-11.087, 1.624, 14.478], [-4.526, 4.871, 14.465], [-11.091, -1.624, 14.456], [-4.526, 1.624, 14.475], [-3.283, -0.0, 14.352], [-9.846, 0.002, 14.349], [-3.283, 3.25, 14.352], [-9.847, 3.25, 14.349], [0.001, 4.871, 14.424], [-6.564, -1.624, 14.423], [-0.001, 1.624, 14.42], [-6.562, 1.624, 14.42], [0.0, 0.0, 13.199], [-6.563, 0.0, 13.199], [0.0, 3.248, 13.199], [-6.563, 3.248, 13.199], [-9.844, 3.248, 12.441], [-3.282, 0.0, 12.441], [-9.844, 0.0, 12.441], [-3.282, 3.248, 12.441], [-11.871, 1.624, 11.25], [-5.308, 4.872, 11.25], [-11.871, -1.624, 11.25], [-5.308, 1.624, 11.25], [-7.818, 1.624, 11.25], [-1.255, 4.872, 11.25], [-7.818, -1.624, 11.25], [-1.255, 1.624, 11.25], [0.0, 0.0, 11.252], [-6.563, 0.0, 11.252], [0.0, 3.248, 11.252], [-6.563, 3.248, 11.252], [-9.844, 1.624, 11.252], [-3.282, 4.872, 11.252], [-9.844, -1.624, 11.252], [-3.282, 1.624, 11.252], [-9.844, 3.248, 10.04], [-3.282, 0.0, 10.04], [-9.844, 0.0, 10.04], [-3.282, 3.248, 10.04], [-6.563, 3.248, 9.33], [-13.126, 3.248, 9.33], [-6.563, 0.0, 9.33], [-13.126, 0.0, 9.33], [-8.589, 1.624, 8.023], [-2.026, 4.872, 8.023], [-8.589, -1.624, 8.023], [-2.026, 1.624, 8.023], [-4.536, 1.624, 8.023], [-11.099, 1.624, 8.023], [-4.536, 4.872, 8.023], [-11.099, -1.624, 8.023], [-9.844, 3.248, 8.116], [-3.282, 0.0, 8.116], [-9.844, 0.0, 8.116], [-3.282, 3.248, 8.116], [-6.563, 1.624, 8.116], [-13.126, 1.624, 8.116], [-6.563, 4.872, 8.116], [-13.126, -1.624, 8.116], [-6.563, 3.248, 7.0], [-13.126, 3.248, 7.0], [-6.563, 0.0, 7.0], [-13.126, 0.0, 7.0]]}, "structure_after_dft": {"cell_A": [[-0.0, 6.496, 0.0], [-13.126, -3.248, 0.0], [0.0, 0.0, 29.777]], "symbols": ["Ga", "Ga", "Se", "Se", "Ga", "Ga", "Se", "Se", "Ga", "Ga", "Se", "Se", "Ga", "Ga", "Se", "Se", "Ga", "Ga", "Se", "Se", "Ga", "Ga", "Se", "Se", "Ga", "Ga", "Se", "Se", "O", "O", "O", "O", "O", "O", "O", "O", "O", "O", "O", "O", "Ir", "Ir", "Ir", "Ir", "Ir", "Ir", "Ir", "Ir", "O", "O", "O", "O", "O", "O", "O", "O", "O", "O", "O", "O", "O", "O", "O", "O", "Ir", "Ir", "Ir", "Ir", "Ir", "Ir", "Ir", "Ir", "O", "O", "O", "O", "O", "O", "O", "O", "O", "O", "O", "O", "O", "O", "O", "O", "Ir", "Ir", "Ir", "Ir", "Ir", "Ir", "Ir", "Ir", "O", "O", "O", "O"], "positions_A": [[-18.3, 2.662, 21.43], [-18.317, 2.672, 18.994], [-18.333, 4.833, 22.583], [-18.31, 4.842, 17.869], [-14.625, 2.667, 21.435], [-14.608, 2.676, 19.0], [-14.59, 4.834, 22.593], [-14.609, 4.841, 17.862], [-16.459, 5.955, 21.46], [-16.458, 5.931, 19.027], [-16.463, 8.09, 22.657], [-16.459, 8.077, 17.767], [-10.799, 2.697, 21.475], [-10.802, 2.692, 19.044], [-10.841, 4.843, 22.659], [-10.814, 4.832, 17.818], [-12.697, 5.882, 21.431], [-12.704, 5.9, 18.996], [-12.714, 8.08, 22.544], [-12.684, 8.095, 17.957], [-7.104, 2.636, 21.427], [-7.095, 2.653, 18.992], [-7.083, 4.832, 22.545], [-7.119, 4.847, 17.948], [-8.996, 5.947, 21.475], [-8.995, 5.939, 19.045], [-8.955, 8.091, 22.662], [-8.984, 8.079, 17.812], [-0.001, 0.013, 15.565], [-6.562, 0.011, 15.565], [-0.006, 3.236, 15.563], [-6.557, 3.238, 15.563], [-2.033, 4.875, 14.448], [-8.597, -1.622, 14.469], [-2.032, 1.626, 14.45], [-8.592, 1.627, 14.431], [-11.092, 1.626, 14.468], [-4.531, 4.875, 14.445], [-11.097, -1.621, 14.432], [-4.531, 1.626, 14.454], [-3.282, -0.0, 14.388], [-9.844, 0.004, 14.388], [-3.282, 3.256, 14.389], [-9.845, 3.251, 14.388], [-0.002, 4.872, 14.431], [-6.561, -1.623, 14.43], [-0.0, 1.625, 14.424], [-6.563, 1.625, 14.424], [0.0, 0.0, 13.237], [-6.563, 0.0, 13.237], [0.0, 3.248, 13.237], [-6.563, 3.248, 13.237], [-9.844, 3.248, 12.483], [-3.282, 0.0, 12.483], [-9.844, 0.0, 12.483], [-3.282, 3.248, 12.483], [-11.871, 1.624, 11.297], [-5.308, 4.872, 11.297], [-11.871, -1.624, 11.297], [-5.308, 1.624, 11.297], [-7.818, 1.624, 11.297], [-1.255, 4.872, 11.297], [-7.818, -1.624, 11.297], [-1.255, 1.624, 11.297], [0.0, 0.0, 11.299], [-6.563, 0.0, 11.299], [0.0, 3.248, 11.299], [-6.563, 3.248, 11.299], [-9.844, 1.624, 11.299], [-3.282, 4.872, 11.299], [-9.844, -1.624, 11.299], [-3.282, 1.624, 11.299], [-9.844, 3.248, 10.104], [-3.282, 0.0, 10.104], [-9.844, 0.0, 10.104], [-3.282, 3.248, 10.104], [-6.563, 3.248, 9.374], [-13.126, 3.248, 9.374], [-6.563, 0.0, 9.374], [-13.126, 0.0, 9.374], [-8.589, 1.624, 8.123], [-2.026, 4.872, 8.123], [-8.589, -1.624, 8.123], [-2.026, 1.624, 8.123], [-4.536, 1.624, 8.123], [-11.099, 1.624, 8.123], [-4.536, 4.872, 8.123], [-11.099, -1.624, 8.123], [-9.844, 3.248, 8.193], [-3.282, 0.0, 8.193], [-9.844, 0.0, 8.193], [-3.282, 3.248, 8.193], [-6.563, 1.624, 8.193], [-13.126, 1.624, 8.193], [-6.563, 4.872, 8.193], [-13.126, -1.624, 8.193], [-6.563, 3.248, 7.056], [-13.126, 3.248, 7.056], [-6.563, 0.0, 7.056], [-13.126, 0.0, 7.056]]}}, {"contact_thickness": "12 planes", "contact_strains": [0.0377, 0.0278], "area_A2": 85.26, "weight": 0.5, "values": {"electron_barrier_eV": 2.335, "hole_barrier_eV": 0.653, "work_function_of_slab_underside_eV": 6.114, "vacuum_level_change_on_adding_sheet_eV": -0.466, "rigid_work_of_separation_J_per_m2": 0.42, "spacing_between_outer_planes_A": 2.292}, "largest_force_eV_per_A": 0.008, "structure_from_learned_potential": {"cell_A": [[-0.0, 6.496, 0.0], [-13.126, -3.248, 0.0], [0.0, 0.0, 32.92]], "symbols": ["Ga", "Ga", "Se", "Se", "Ga", "Ga", "Se", "Se", "Ga", "Ga", "Se", "Se", "Ga", "Ga", "Se", "Se", "Ga", "Ga", "Se", "Se", "Ga", "Ga", "Se", "Se", "Ga", "Ga", "Se", "Se", "O", "O", "O", "O", "O", "O", "O", "O", "O", "O", "O", "O", "Ir", "Ir", "Ir", "Ir", "Ir", "Ir", "Ir", "Ir", "O", "O", "O", "O", "O", "O", "O", "O", "O", "O", "O", "O", "O", "O", "O", "O", "Ir", "Ir", "Ir", "Ir", "Ir", "Ir", "Ir", "Ir", "O", "O", "O", "O", "O", "O", "O", "O", "O", "O", "O", "O", "O", "O", "O", "O", "Ir", "Ir", "Ir", "Ir", "Ir", "Ir", "Ir", "Ir", "O", "O", "O", "O", "O", "O", "O", "O", "Ir", "Ir", "Ir", "Ir", "Ir", "Ir", "Ir", "Ir", "O", "O", "O", "O", "O", "O", "O", "O", "O", "O", "O", "O"], "positions_A": [[-16.441, -0.552, 24.72], [-16.442, -0.565, 22.271], [-16.441, 1.6, 25.907], [-16.442, 1.607, 21.094], [-12.688, -0.59, 24.706], [-12.698, -0.564, 22.263], [-12.693, 1.595, 25.859], [-12.676, 1.611, 21.18], [-14.584, 2.681, 24.71], [-14.568, 2.7, 22.267], [-14.571, 4.846, 25.886], [-14.575, 4.855, 21.113], [-8.96, -0.553, 24.737], [-8.954, -0.556, 22.296], [-8.936, 1.603, 25.92], [-8.948, 1.601, 21.116], [-10.797, 2.694, 24.736], [-10.805, 2.694, 22.295], [-10.82, 4.851, 25.919], [-10.81, 4.85, 21.114], [-5.174, -0.568, 24.711], [-5.191, -0.548, 22.268], [-5.185, 1.599, 25.887], [-5.182, 1.607, 21.114], [-7.07, 2.659, 24.707], [-7.06, 2.684, 22.264], [-7.064, 4.843, 25.861], [-7.081, 4.858, 21.179], [-0.008, 0.008, 18.7], [-6.565, 0.008, 18.701], [-0.003, 3.24, 18.699], [-6.568, 3.24, 18.7], [-2.041, 4.872, 17.607], [-8.606, -1.623, 17.62], [-2.041, 1.624, 17.615], [-8.601, 1.625, 17.598], [-11.088, 1.625, 17.621], [-4.528, 4.872, 17.608], [-11.092, -1.624, 17.598], [-4.526, 1.624, 17.618], [-3.284, 0.0, 17.49], [-9.846, 0.002, 17.488], [-3.284, 3.251, 17.49], [-9.847, 3.25, 17.488], [-0.0, 4.872, 17.568], [-6.565, -1.624, 17.567], [-0.002, 1.624, 17.564], [-6.564, 1.624, 17.564], [0.0, 0.0, 16.344], [-6.563, 0.0, 16.344], [0.0, 3.248, 16.344], [-6.563, 3.248, 16.344], [-9.844, 3.248, 15.579], [-3.282, 0.0, 15.579], [-9.844, 0.0, 15.579], [-3.282, 3.248, 15.579], [-11.871, 1.624, 14.403], [-5.308, 4.872, 14.403], [-11.871, -1.624, 14.403], [-5.308, 1.624, 14.403], [-7.818, 1.624, 14.403], [-1.255, 4.872, 14.403], [-7.818, -1.624, 14.403], [-1.255, 1.624, 14.403], [0.0, 0.0, 14.403], [-6.563, 0.0, 14.403], [0.0, 3.248, 14.403], [-6.563, 3.248, 14.403], [-9.844, 1.624, 14.403], [-3.282, 4.872, 14.403], [-9.844, -1.624, 14.403], [-3.282, 1.624, 14.403], [-9.844, 3.248, 13.199], [-3.282, 0.0, 13.199], [-9.844, 0.0, 13.199], [-3.282, 3.248, 13.199], [-6.563, 3.248, 12.452], [-13.126, 3.248, 12.452], [-6.563, 0.0, 12.452], [-13.126, 0.0, 12.452], [-8.589, 1.624, 11.243], [-2.026, 4.872, 11.243], [-8.589, -1.624, 11.243], [-2.026, 1.624, 11.243], [-4.536, 1.624, 11.243], [-11.099, 1.624, 11.243], [-4.536, 4.872, 11.243], [-11.099, -1.624, 11.243], [-9.844, 3.248, 11.246], [-3.282, 0.0, 11.246], [-9.844, 0.0, 11.246], [-3.282, 3.248, 11.246], [-6.563, 1.624, 11.246], [-13.126, 1.624, 11.246], [-6.563, 4.872, 11.246], [-13.126, -1.624, 11.246], [-6.563, 3.248, 10.046], [-13.126, 3.248, 10.046], [-6.563, 0.0, 10.046], [-13.126, 0.0, 10.046], [-3.282, 3.248, 9.328], [-9.844, 3.248, 9.328], [-3.282, 0.0, 9.328], [-9.844, 0.0, 9.328], [-6.563, 3.248, 8.116], [-13.126, 3.248, 8.116], [-6.563, 0.0, 8.116], [-13.126, 0.0, 8.116], [-3.282, 1.624, 8.116], [-9.844, 1.624, 8.116], [-3.282, 4.872, 8.116], [-9.844, -1.624, 8.116], [-5.308, 1.624, 8.023], [-11.871, 1.624, 8.023], [-5.308, 4.872, 8.023], [-11.871, -1.624, 8.023], [-1.255, 1.624, 8.023], [-7.818, 1.624, 8.023], [-1.255, 4.872, 8.023], [-7.818, -1.624, 8.023], [-3.282, 3.248, 7.0], [-9.844, 3.248, 7.0], [-3.282, 0.0, 7.0], [-9.844, 0.0, 7.0]]}, "structure_after_dft": {"cell_A": [[-0.0, 6.496, 0.0], [-13.126, -3.248, 0.0], [0.0, 0.0, 32.92]], "symbols": ["Ga", "Ga", "Se", "Se", "Ga", "Ga", "Se", "Se", "Ga", "Ga", "Se", "Se", "Ga", "Ga", "Se", "Se", "Ga", "Ga", "Se", "Se", "Ga", "Ga", "Se", "Se", "Ga", "Ga", "Se", "Se", "O", "O", "O", "O", "O", "O", "O", "O", "O", "O", "O", "O", "Ir", "Ir", "Ir", "Ir", "Ir", "Ir", "Ir", "Ir", "O", "O", "O", "O", "O", "O", "O", "O", "O", "O", "O", "O", "O", "O", "O", "O", "Ir", "Ir", "Ir", "Ir", "Ir", "Ir", "Ir", "Ir", "O", "O", "O", "O", "O", "O", "O", "O", "O", "O", "O", "O", "O", "O", "O", "O", "Ir", "Ir", "Ir", "Ir", "Ir", "Ir", "Ir", "Ir", "O", "O", "O", "O", "O", "O", "O", "O", "Ir", "Ir", "Ir", "Ir", "Ir", "Ir", "Ir", "Ir", "O", "O", "O", "O", "O", "O", "O", "O", "O", "O", "O", "O"], "positions_A": [[-16.441, -0.54, 24.58], [-16.44, -0.565, 22.147], [-16.443, 1.593, 25.778], [-16.44, 1.58, 20.884], [-12.676, -0.614, 24.549], [-12.684, -0.597, 22.115], [-12.695, 1.584, 25.663], [-12.663, 1.598, 21.075], [-14.606, 2.664, 24.554], [-14.589, 2.674, 22.119], [-14.571, 4.833, 25.71], [-14.59, 4.84, 20.984], [-8.978, -0.55, 24.594], [-8.976, -0.557, 22.164], [-8.936, 1.595, 25.78], [-8.965, 1.582, 20.93], [-10.78, 2.697, 24.594], [-10.783, 2.691, 22.164], [-10.822, 4.842, 25.779], [-10.795, 4.83, 20.935], [-5.153, -0.586, 24.55], [-5.171, -0.576, 22.114], [-5.188, 1.584, 25.704], [-5.165, 1.593, 20.986], [-7.084, 2.634, 24.546], [-7.075, 2.651, 22.111], [-7.064, 4.831, 25.663], [-7.098, 4.846, 21.069], [-0.001, 0.013, 18.69], [-6.563, 0.012, 18.69], [-0.006, 3.236, 18.688], [-6.557, 3.237, 18.688], [-2.03, 4.875, 17.566], [-8.594, -1.622, 17.588], [-2.03, 1.626, 17.57], [-8.59, 1.627, 17.551], [-11.095, 1.626, 17.588], [-4.534, 4.875, 17.565], [-11.099, -1.621, 17.553], [-4.534, 1.626, 17.572], [-3.282, -0.0, 17.509], [-9.844, 0.004, 17.51], [-3.282, 3.256, 17.511], [-9.845, 3.251, 17.51], [-0.002, 4.872, 17.553], [-6.562, -1.623, 17.553], [-0.001, 1.625, 17.546], [-6.563, 1.625, 17.546], [0.0, 0.0, 16.357], [-6.563, 0.0, 16.357], [0.0, 3.248, 16.357], [-6.563, 3.248, 16.357], [-9.844, 3.248, 15.604], [-3.282, 0.0, 15.604], [-9.844, 0.0, 15.604], [-3.282, 3.248, 15.604], [-11.871, 1.624, 14.43], [-5.308, 4.872, 14.43], [-11.871, -1.624, 14.43], [-5.308, 1.624, 14.43], [-7.818, 1.624, 14.43], [-1.255, 4.872, 14.43], [-7.818, -1.624, 14.43], [-1.255, 1.624, 14.43], [0.0, 0.0, 14.429], [-6.563, 0.0, 14.429], [0.0, 3.248, 14.429], [-6.563, 3.248, 14.429], [-9.844, 1.624, 14.429], [-3.282, 4.872, 14.429], [-9.844, -1.624, 14.429], [-3.282, 1.624, 14.429], [-9.844, 3.248, 13.244], [-3.282, 0.0, 13.244], [-9.844, 0.0, 13.244], [-3.282, 3.248, 13.244], [-6.563, 3.248, 12.488], [-13.126, 3.248, 12.488], [-6.563, 0.0, 12.488], [-13.126, 0.0, 12.488], [-8.589, 1.624, 11.298], [-2.026, 4.872, 11.298], [-8.589, -1.624, 11.298], [-2.026, 1.624, 11.298], [-4.536, 1.624, 11.298], [-11.099, 1.624, 11.298], [-4.536, 4.872, 11.298], [-11.099, -1.624, 11.298], [-9.844, 3.248, 11.301], [-3.282, 0.0, 11.301], [-9.844, 0.0, 11.301], [-3.282, 3.248, 11.301], [-6.563, 1.624, 11.301], [-13.126, 1.624, 11.301], [-6.563, 4.872, 11.301], [-13.126, -1.624, 11.301], [-6.563, 3.248, 10.114], [-13.126, 3.248, 10.114], [-6.563, 0.0, 10.114], [-13.126, 0.0, 10.114], [-3.282, 3.248, 9.384], [-9.844, 3.248, 9.384], [-3.282, 0.0, 9.384], [-9.844, 0.0, 9.384], [-6.563, 3.248, 8.202], [-13.126, 3.248, 8.202], [-6.563, 0.0, 8.202], [-13.126, 0.0, 8.202], [-3.282, 1.624, 8.202], [-9.844, 1.624, 8.202], [-3.282, 4.872, 8.202], [-9.844, -1.624, 8.202], [-5.308, 1.624, 8.136], [-11.871, 1.624, 8.136], [-5.308, 4.872, 8.136], [-11.871, -1.624, 8.136], [-1.255, 1.624, 8.136], [-7.818, 1.624, 8.136], [-1.255, 4.872, 8.136], [-7.818, -1.624, 8.136], [-3.282, 3.248, 7.064], [-9.844, 3.248, 7.064], [-3.282, 0.0, 7.064], [-9.844, 0.0, 7.064]]}}], "run_times": ["starting structure from the learned potential PET-MAD, 2 runs (100 to 124 atoms): 84 to 100 s each on 16 vCPUs (AMD EPYC).", "r²SCAN+rVV10 relaxation in our DFT code, 2 runs (100 to 124 atoms): 1,259 to 1,453 s each on 60 vCPUs (AMD EPYC, Intel Xeon).", "r²SCAN+rVV10 single point in our DFT code, 2 runs (100 to 124 atoms): 157 to 167 s each on 60 vCPUs (AMD EPYC, Intel Xeon).", "r²SCAN+rVV10 single points on the whole and its two parts in our DFT code (100 atoms): 170 s on 60 vCPUs (AMD EPYC).", "r²SCAN+rVV10 single points on the whole and its two parts in our DFT code (124 atoms): 232 s on 60 vCPUs (Intel Xeon)."]}